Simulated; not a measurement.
{"formula": "La3RhPd2Sn3", "space_group": "P-62m", "property": "relaxed structure and formation energy", "method": {"name": "r²SCAN", "program": "dft", "known_error": "On alloys and other crystals with few anions or none in our tests, it missed measured formation enthalpies by 0.05 eV per atom and volumes by 1.5% on average. Its competing phases and elements may have used any of our builds. Put on one zero, their energies agreed within 0.13 meV per atom in nine of ten, but about one magnetic run in fifty ended in another state."}, "notes": ["A learned potential took the relaxation's first steps, and DFT finished it. No distortion of lower symmetry was looked for, except any that an order of spins or orbitals brings, so the crystal may be unstable against one.", "The values with spin–orbit coupling rest on a further run, with no atom moved. All the others leave it out.", "The hull is built from a list of measured and predicted phases of these elements, in the same method. Most of those were relaxed by a learned potential and then loosely by DFT, which in a few left the potential's cell as it was.", "In our tests the cohesive energies of 22 transition metals missed by 0.4 eV per atom on average, and a compound carries its elements' errors in proportion.", "The states at the Fermi level are averaged over about 0.1 eV.", "The formation energy is relative to double hcp La, fcc Rh, fcc Pd (ferromagnetic in r²SCAN, unlike the real metal; the moments lower that metal by about 10 meV per Pd atom) and grey Sn.", "Our list of phases has no other structure of this formula, so none was compared.", "r²SCAN puts grey tin, the reference for Sn, about 0.1 eV per atom too far below white tin, the metal (against the real difference in Mehl et al., arXiv:2010.07168). So a metal's formation energy can be about 0.1 eV too high for each Sn atom, as our fit to measured intermetallics also finds, with a wide scatter. That changes its energy above the hull only where elemental Sn is a competing phase."], "values": {"formation_energy_eV_per_atom": -0.993, "energy_above_hull_meV_per_atom": 0, "cohesive_energy_eV_per_atom": 4.91, "band_gap_eV": 0.0, "states_at_fermi_level_per_eV_per_atom": 0.34, "unenhanced_sommerfeld_coefficient_mJ_per_K2_per_mol_of_atoms": 0.79, "density_g_per_cm3": 8.48, "volume_Å3_per_atom": 23.7, "magnetic_order": "none", "formation_energy_with_spin_orbit_eV_per_atom": -0.992, "band_gap_with_spin_orbit_eV": 0.0, "states_at_fermi_level_with_spin_orbit_per_eV_per_atom": 0.34, "dimensions_of_bonding": 3, "is_polar": false, "nearest_neighbours_Å": {"Rh–Sn": 2.81, "Pd–Sn": 2.96, "La–Pd": 3.12}, "neighbours": {"La": "4 Pd at 3.12 Å, 1 Rh at 3.16 Å, 6 Sn (2 at 3.37 and 4 at 3.46 Å) and 4 La at 4.00 Å", "Rh": "6 Sn at 2.81 Å and 3 La at 3.16 Å", "Pd": "3 Sn at 2.96 Å and 6 La at 3.12 Å", "Sn": "2 Rh at 2.81 Å, 2 Pd at 2.96 Å, 2 Sn at 3.23 Å and 6 La (2 at 3.37 and 4 at 3.46 Å)"}, "lowest_mixture_of_other_formulas": [{"formula": "LaPdSn", "space_group": "P-62m", "share_of_atoms": 0.667, "formation_energy_eV_per_atom": -0.985, "structure_is_from": "the Materials Project"}, {"formula": "LaRhSn", "space_group": "P-62m", "share_of_atoms": 0.333, "formation_energy_eV_per_atom": -0.937, "structure_is_from": "the Materials Project"}], "energy_above_that_mixture_meV_per_atom": -24}, "structure": {"cell": {"a": 7.663, "c": 4.194}, "sites": [["La", "3f", 0.413, 0, 0], ["Rh", "1a", 0, 0, 0], ["Pd", "2d", "1/3", "2/3", 0.5], ["Sn", "3g", 0.7567, 0, 0.5]], "relaxed_in": "r²SCAN", "before_relaxation": {"source": "a calculated one from the Open Quantum Materials Database", "space_group": "P-62m", "cell": {"a": 7.674, "c": 4.209}, "sites": [["La", "3f", 0.4128, 0, 0], ["Rh", "1a", 0, 0, 0], ["Pd", "2d", "1/3", "2/3", 0.5], ["Sn", "3g", 0.7549, 0, 0.5]]}}, "notes_on_the_results": {"notes": ["The relaxed crystal is itself among the listed phases, one from OQMD.", "No lower state came from starting with parallel spins."]}, "run_times": {"relaxation_and_ground_state": ["The learned potential PET-MAD, first guess at the structure, which DFT may not use (9 atoms): 12 s on 4 vCPUs (AMD EPYC).", "r²SCAN single point, 5 runs (9 atoms): from 12 s (225 k-points, light settings) to 29 s (588 k-points) on 4 vCPUs (AMD EPYC), summing to 1.8 min.", "r²SCAN relaxation (9 atoms, 225 k-points, 5 steps): 28 s on 4 vCPUs (AMD EPYC).", "r²SCAN single point with band energies (9 atoms, 250 k-points, bands at 120 k-points): 16 s on 16 vCPUs (AMD EPYC).", "r²SCAN single point with density of states (9 atoms, 112 k-points, 896-point k-mesh for the density of states): 25 s on 4 vCPUs (AMD EPYC).", "r²SCAN+SOC single point with density of states (9 atoms, 112 k-points, 896-point k-mesh for the density of states): 26 s on 16 vCPUs (AMD EPYC).", "Together these used 23 vCPU-minutes."]}}